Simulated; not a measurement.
{"formula": "CaGaSi", "space_group": "P-6m2", "property": "optical response and colour of a metal", "method": {"name": "r²SCAN", "program": "dft", "known_error": "In our tests on 21 metals, its reflectance near 633 nm missed the measured one by 4 percentage points in the median, but by 19 to 28 in copper, TiN and AuAl₂, and in an earlier test by 38 in VN."}, "notes": ["The spectrum is that of independent particles, without local fields or spin–orbit coupling. The free electrons' damping isn't calculated, but taken as 0.1 eV. The transitions between bands are smeared by 0.1 eV, and their lifetimes, which would smooth peaks and dips, are left out.", "A reflectance is a flat surface's at normal incidence, and the colour is that of its mirror reflection in daylight. They and ε are means over polarisations. The film is free-standing and has that mean ε, and the sunlight is AM1.5G. The sphere is far smaller than the wavelength, and a value for a range is a mean over photon energy. The dip is the lowest clear local minimum from 390 to 750 nm, and its place is only rough.", "The lowest plasmon is taken as the first energy at which ε₁ rises through zero with an ε₂ under 2, or under 5 if that zero is sharp. The strongest peak of energy loss can lie far higher. Over 8 eV ε₁ often grazes zero, so the plasmon can be many eV wide, and another zero could have counted. Its energy hasn't been tested against measurement."], "values": {"unscreened_plasma_energy_of_free_electrons_eV": 4.5, "least_unscreened_plasma_energy_over_polarisations_eV": 3.55, "polarisation_of_plasmon_and_onset": "across c", "lowest_plasmon_eV": 13.7, "interband_onset_eV": 0.83, "reflectance_percent": {"450 nm": 51, "550 nm": 36, "633 nm": 27, "650 nm": 27}, "permittivity_at_633_nm": {"ε1": 6.9, "ε2": 3.8}, "dip_in_reflectance": {"wavelength_nm": 650, "reflectance_percent": 27}, "interband_ε2": {"0.5 eV": 0.0, "0.75 eV": 0.25, "1 eV": 17, "1.25 eV": 16, "1.5 eV": 7.2, "2 eV": 3.4, "3 eV": 14, "5 eV": 7.4}, "colour_CIELAB": {"L*": 66, "a*": -5, "b*": -16, "C*": 17}, "sunlight_absorbed_by_an_opaque_piece_percent": 54, "daylight_through_a_10_nm_film_percent": 43, "width_of_hyperbolic_range_eV": 0.13, "absorption_of_a_small_sphere_in_water_um2_per_um3": {"400 to 700 nm": 12, "700 to 1350 nm": 11}, "mean_interband_ε2_from_800_to_2500_nm": 9.3}, "structure": {"cell": {"a": 4.112, "c": 4.384}, "sites": [["Ca", "1a", 0, 0, 0], ["Ga", "1d", "1/3", "2/3", 0.5], ["Si", "1f", "2/3", "1/3", 0.5]], "relaxed_in": "r²SCAN", "starting_structure": "a calculated one from the Materials Project"}, "ground_state": {"method": "r²SCAN", "program": "dft", "energy_above_hull_meV_per_atom": 3, "magnetic_order": "none"}, "notes_on_the_results": {"notes": ["The free electrons' plasma energy is 4.50 eV (4.9 across c and 3.6 along c). The plasmon is given for light polarised across c, where the crystal conducts best. That polarisation's ε₁ first rises through zero at 0.94 eV, but with an ε₂ of 7.8 that is too damped to count as a plasmon. The lowest zero that is sharp, or has little loss, is the plasmon at 13.70 eV. By axis, the lowest plasmons are: none under 8 eV (a zero at 0.94 eV is too damped) across c and 0.72 eV along c.", "Up to 8 eV, the mean ε₂ of the transitions between bands has local peaks of 26 at 1.1 eV, 24 at 2.7 eV and 17 at 3.8 eV. For light polarised across c, the ε₂ of the transitions between bands first reaches 1 at 0.83 eV. A clear window, in which it stays under 1 just above the plasmon, is looked for only where the plasmon lies under 5 eV.", "At 633 nm, depending on the polarisation, it reflects 28% across c and 23% along c, a contrast of 5 points.", "Between 0.5 and 5 eV, a small sphere of it in water absorbs with its most prominent peak at 1.68 eV, where its cross-section for each volume is 17 μm² per μm³ and ε is −3.0 + 6.2i for the polarisation that absorbs most. By 5 eV that cross-section has risen further, to 61. The sphere's plasmon needs ε₁ near −3.5 and a small ε₂.", "From 0.75 eV to 0.88 eV the crystal is hyperbolic: ε₁ is negative for one polarisation and positive for another, and in both larger in size than ε₂. The loss matters least at 0.80 eV, where ε is −15 + 5.3i across c and 9.0 + 3.0i along c. Its lower end is set by the positive ε₁, and just beyond it ε is 2.3 + 3.2i along c. Its upper end is set by the negative ε₁, and just beyond it ε is −4.8 + 5.8i across c."]}, "run_times": {"this_property": ["r²SCAN single point with independent-particle optics (3 atoms, 1,210 k-points, 24 empty bands, k·p interpolation between the k-points): 2.5 min on 4 vCPUs (AMD EPYC)."]}}